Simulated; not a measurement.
{"film": "densified amorphous SiO₂", "guest": "In", "method": "Plane-wave PAW DFT in our DFT code, at Γ, in fixed periodic cells with one added atom of the guest. Many starts were proposed by a learned potential, and r²SCAN found every structure here, with a cutoff of 330 eV, coarse grids and a held total spin. Energies are single points at those structures, with a free spin and the program's search for lower electronic states, in r²SCAN, r²SCAN+rVV10 and PBEsol at 570 eV, and in HSE06 and DD-PBE0 at 510 eV. (The cutoffs are smooth, and the program's warnings quote their upper ends, 10% higher.) Another method may prefer another site, spin or path than r²SCAN's. DD-PBE0 is PBE0 with 1/ε∞ of exact exchange, here 0.43. A full shell with a wide gap was tested for a magnetic state only in r²SCAN. There is no spin–orbit coupling, and no thermal or zero-point term. A cell's highest filled and lowest empty Kohn–Sham levels are given where they lie at the guest, shifted for its images, which can put them outside the gap.", "cells": "The film is modelled by 5 periodic cells, with no surface, which were chosen from 12 for a low energy and a wide gap. Each was built from chosen groups, with no dangling bond, by Wooten, Winer and Weaire's bond switching on our own rough springs, at a chosen 2.7 g/cm³, so its chemistry is assumed, and a deposited film has more defects. The learned potential PET-MAD-S 1.6 then relaxed each, with or without a brief anneal, and kept whichever of 40 or more local disturbances lowered it, and r²SCAN+rVV10 relaxed it to zero stress. This record uses 2 of them.", "check_against_measurements": "We found no measured energy of solution or charge level to check these against. Ten ions' bonds in silica, two silicate glasses and As₂Se₃ were a mean of 3.7% from those in X-ray absorption, and mostly too long, which missed our mark of 3%. The measured ions have compensating charges nearby, which these lack, and six are in a glass of another composition.", "known_errors": "Cells scatter by a median 0.14 eV, and in 10 trials another seed's first search moved the stablest energy by a mean of 0.15 eV (each about 6% of a typical one), and at worst by 0.65 eV. In cells four times as large, 9 energies at charge +1 moved by a mean of 0.02 eV (about 1%), 16 at +2 by 0.10 eV (2%), and 10 at higher charges by 0.25 eV (5%), and at worst by 0.53 eV. About a tenth of charged sites have a potential that is centred away from the guest, and can be further off. VASP's r²SCAN, at the same structures, differed from 21 energies of solution by a mean of 0.04 eV (1.5%). A search twice as hard found a site over 0.1 eV lower for 16 of 81 charges, and ended that much higher for 3. Real films have rarer and deeper sites, and other defects, than a few small cells do, and their density may differ.", "film_alone": {"atoms_in_a_cell": {"Si": 40, "O": 80}, "density_g_per_cm3": 2.57, "r²SCAN_permittivity_at_Γ_as_a_median_of_three_cells": {"static": 4.32, "optical": 2.33}, "gap_at_Γ_eV": {"r²SCAN": 6.37, "r²SCAN+rVV10": 6.26, "PBEsol": 5.62, "HSE06": 7.54, "DD-PBE0": 10.23}}, "definitions": "An energy of solution is that of moving one atom from its own crystal (tetragonal In, relaxed in each semilocal method on a dense mesh), or from the vacuum, to the lowest site found in a cell. Any electrons go to or from the middle of that method's gap. A real contact sets another Fermi level, and each eV higher adds the charge × 1 eV, so a negative energy needn't mean that the metal dissolves. A charge is the whole cell's, and needn't be the guest's oxidation state. Its images are corrected by Kumagai and Oba's scheme. Charges from 0 to +3 were tried. A learned potential relaxed over 100 starts in a cell, in its voids and its bonds, and at each charge r²SCAN relaxed the lowest few and some others. The guest replaces no atom, so a slow reaction with the film could end lower. A charge has values only if r²SCAN leaves no loose electron, hole or spin in the film in at least half of the cells, though the film's own bonds may take up or give a pair of electrons. A level under 0 or over the gap lies in a band. Two of the film's atoms count as bonded up to 0.33 Å over their covalent radii's sum, unless both are Si, Ge, B or P and they share two or more N, O or C neighbours. A bond is listed as broken or made only if their distance also changes by over 0.5 Å, and a metal's contacts with metals, Si or Ge aren't listed.", "stablest_charge_at_mid-gap": {"r²SCAN": "+1", "r²SCAN+rVV10": "+1", "PBEsol": "+1", "HSE06": "+1", "DD-PBE0": "+1"}, "its_mean_energy_of_solution_eV": {"from_its_crystal": {"r²SCAN": 0.53, "r²SCAN+rVV10": 0.34, "PBEsol": 0.65}, "from_the_free_atom": {"r²SCAN": -1.87, "r²SCAN+rVV10": -2.3, "PBEsol": -2.08, "HSE06": -1.85, "DD-PBE0": -2.09}}, "references'_moments_μB": {"the_free_atom": 1.0}, "mean_charge_levels_over_the_valence_edge_eV": {"r²SCAN": {"+3/+1": 0.69, "+1/0": 5.13}, "r²SCAN+rVV10": {"+3/+1": 0.69, "+1/0": 5.09}, "PBEsol": {"+3/+1": 0.39, "+1/0": 4.76}, "HSE06": {"+3/+1": 1.47, "+1/0": 6.1}, "DD-PBE0": {"+3/+1": 3.15, "+1/0": 7.7}}, "methods_agree_on": {"the_stablest_charge": true, "the_sign_from_its_crystal": true, "the_sign_from_the_free_atom": true}, "by_charge": {"0": {"mean_from_its_crystal_eV": {"r²SCAN": 2.48, "r²SCAN+rVV10": 2.31, "PBEsol": 2.6}, "mean_from_the_free_atom_eV": {"r²SCAN": 0.08, "r²SCAN+rVV10": -0.34, "PBEsol": -0.13, "HSE06": 0.48, "DD-PBE0": 0.5}, "r²SCAN_lowest_sites": {"cell 1": {"from_its_crystal_eV": 2.69, "film's_bonds_changed": "none", "neighbours_Å": "O 2.56, O 2.65, Si 2.75", "guest's_Bader_charge_e": 0.64, "cell's_moment_μB": 1.0, "guest's_Hirshfeld_moment_μB": 0.36, "highest_filled_level": {"over_the_film's_valence_edge_eV": 4.06, "share_on_the_guest": 0.35}, "lowest_empty_level": {"over_the_film's_valence_edge_eV": 5.64, "share_on_the_guest": 0.36}, "atoms_within_3.6_Å_of_the_guest_xyz": "O -0.31 1.13 2.27; O 0.08 -1.17 -2.37; Si 2.62 0.39 -0.76; O 2.76 0.13 0.97; O -1.63 2.51 0.56; O -1.58 -2.55 0.80; O 1.96 0.64 -2.33; O 1.36 -2.80 -0.24; O -2.38 -1.66 -1.51; Si -0.63 2.68 1.84; Si 0.90 -0.06 -3.28; Si -2.87 -2.03 -0.02; O -1.44 -1.14 3.05; Si -1.31 -1.94 -2.70; O 0.53 -2.77 2.22"}, "cell 2": {"from_its_crystal_eV": 2.26, "film's_bonds_changed": "none", "neighbours_Å": "none (the nearest is O at 2.97)", "guest's_Bader_charge_e": 0.26, "cell's_moment_μB": 1.0, "guest's_Hirshfeld_moment_μB": 0.55, "highest_filled_level": {"over_the_film's_valence_edge_eV": 5.56, "share_on_the_guest": 0.53}, "atoms_within_3.6_Å_of_the_guest_xyz": "O 0.57 2.90 0.34; O -0.20 -2.83 -1.22; O -1.40 2.08 1.92; O -0.41 -0.87 -3.13; O -3.30 -0.47 0.16; O 0.48 -0.93 3.21; O 2.50 -0.68 -2.22; O 1.47 1.70 -2.62; O -1.18 1.64 -2.83; O 2.66 0.53 2.23"}}}, "+1": {"mean_from_its_crystal_eV": {"r²SCAN": 0.53, "r²SCAN+rVV10": 0.34, "PBEsol": 0.65}, "mean_from_the_free_atom_eV": {"r²SCAN": -1.87, "r²SCAN+rVV10": -2.3, "PBEsol": -2.08, "HSE06": -1.85, "DD-PBE0": -2.09}, "r²SCAN_lowest_sites": {"cell 1": {"from_its_crystal_eV": 0.73, "charge_correction_in_that_eV": 0.38, "film's_bonds_changed": "none", "neighbours_Å": "O 2.65, O 2.67", "guest's_Bader_charge_e": 0.91, "cell's_moment_μB": 0, "highest_filled_level": {"over_the_film's_valence_edge_eV": 0.41, "share_on_the_guest": 0.58}, "lowest_empty_level": {"over_the_film's_valence_edge_eV": 5.46, "share_on_the_guest": 0.52}, "atoms_within_3.6_Å_of_the_guest_xyz": "O 2.19 -1.50 -0.09; O -2.48 -0.60 0.75; O 0.70 -1.68 1.97; O 1.76 1.50 -1.59; O -1.85 -1.75 -1.58; O 1.40 2.60 0.70; Si -3.04 -1.11 -0.70; O -1.92 1.36 2.36; Si 1.92 -2.46 1.19; Si 2.56 2.24 -0.36; O -0.62 1.62 -2.99; Si 0.65 2.43 -2.38; O 1.60 -1.60 -2.65"}, "cell 2": {"from_its_crystal_eV": 0.33, "charge_correction_in_that_eV": 0.39, "film's_bonds_changed": "none", "neighbours_Å": "none (the nearest is O at 2.74)", "guest's_Bader_charge_e": 0.92, "cell's_moment_μB": 0, "highest_filled_level": {"over_the_film's_valence_edge_eV": -0.55, "share_on_the_guest": 0.54}, "lowest_empty_level": {"over_the_film's_valence_edge_eV": 4.93, "share_on_the_guest": 0.54}, "atoms_within_3.6_Å_of_the_guest_xyz": "O -1.19 2.00 1.46; O 0.79 2.81 -0.06; O -2.96 -0.51 -0.28; O 0.73 -1.01 2.76; O 0.05 -2.83 -1.60; O 2.75 0.41 1.70; Si -0.38 3.35 0.96; O -0.87 1.55 -3.12"}}}, "+2": {"mean_from_its_crystal_eV": {"r²SCAN": 3.37, "r²SCAN+rVV10": 3.11, "PBEsol": 3.36}, "mean_from_the_free_atom_eV": {"r²SCAN": 0.98, "r²SCAN+rVV10": 0.46, "PBEsol": 0.64, "HSE06": 0.88, "DD-PBE0": 0.37}, "r²SCAN_lowest_sites": {"cell 1": {"from_its_crystal_eV": 3.44, "charge_correction_in_that_eV": 1.48, "film's_bonds_changed": "none", "neighbours_Å": "O 2.37, O 2.42, O 2.47, O 2.54, O 2.58, O 2.63", "guest's_Bader_charge_e": 1.5, "cell's_moment_μB": 1.0, "guest's_Hirshfeld_moment_μB": 0.56, "highest_filled_level": {"over_the_film's_valence_edge_eV": -0.2, "share_on_the_guest": 0.5}, "lowest_empty_level": {"over_the_film's_valence_edge_eV": 0.84, "share_on_the_guest": 0.53}, "atoms_within_3.6_Å_of_the_guest_xyz": "O 1.25 -1.98 -0.41; O -1.74 -1.58 0.59; O -0.32 -0.54 -2.39; O 2.39 0.67 0.53; O -0.63 1.48 2.01; O 1.35 1.17 -1.93; O 0.30 -2.04 1.96; Si 2.74 0.95 -1.08; Si -1.32 -1.92 2.15; Si 0.51 0.61 -3.25; Si 1.06 -3.05 0.90; O -2.76 -1.03 -1.70; Si -3.19 -1.36 -0.19; Si 2.43 -1.96 -1.58; Si -0.92 3.07 1.56; O -1.97 2.95 0.34; O -1.70 -0.66 3.06; Si -1.70 -1.31 -2.89"}, "cell 2": {"from_its_crystal_eV": 3.3, "charge_correction_in_that_eV": 1.46, "film's_bonds_changed": "none", "neighbours_Å": "O 2.29, O 2.38, O 2.40, O 2.50, O 2.53", "guest's_Bader_charge_e": 1.52, "cell's_moment_μB": 1.0, "guest's_Hirshfeld_moment_μB": 0.56, "highest_filled_level": {"over_the_film's_valence_edge_eV": 0.03, "share_on_the_guest": 0.5}, "lowest_empty_level": {"over_the_film's_valence_edge_eV": 1.05, "share_on_the_guest": 0.53}, "atoms_within_3.6_Å_of_the_guest_xyz": "O -1.63 -1.43 0.74; O -2.21 0.41 -0.76; O -0.24 0.44 2.35; O 2.06 -0.07 1.41; O 0.51 0.52 -2.42; O 0.39 2.56 -0.80; Si 1.34 0.61 2.72; Si -2.95 -0.95 -0.15; O 0.57 -2.18 -2.35; Si 1.04 2.10 -2.26; O 3.13 -0.28 -0.90; Si 0.14 -0.89 -3.25; Si 3.34 -0.80 0.63"}}}, "+3": {"mean_from_its_crystal_eV": {"r²SCAN": 5.53, "r²SCAN+rVV10": 5.23, "PBEsol": 5.48}, "mean_from_the_free_atom_eV": {"r²SCAN": 3.13, "r²SCAN+rVV10": 2.58, "PBEsol": 2.76, "HSE06": 2.75, "DD-PBE0": 1.83}, "r²SCAN_lowest_sites": {"cell 1": {"from_its_crystal_eV": 5.78, "charge_correction_in_that_eV": 3.3, "film's_bonds_changed": "none", "neighbours_Å": "O 2.10, O 2.18, O 2.33, O 2.33, O 2.36, O 2.44, O 2.45", "guest's_Bader_charge_e": 2.07, "cell's_moment_μB": 0, "lowest_empty_level": {"over_the_film's_valence_edge_eV": 1.13, "share_on_the_guest": 0.43}, "atoms_within_3.6_Å_of_the_guest_xyz": "O -1.07 -0.37 -1.77; O 1.44 0.89 1.38; O -1.97 0.34 1.19; O -0.44 -2.28 0.18; O 2.23 -0.68 -0.32; O -0.90 2.26 0.14; O 0.87 1.19 -1.96; Si 2.70 -0.27 1.23; Si -0.16 0.42 -2.98; Si -1.74 1.97 1.54; O 1.25 -2.53 -1.80; O -0.60 1.90 2.70; Si -2.76 -0.79 -1.90; Si -0.06 -3.24 -1.21; Si 1.02 2.03 2.63; Si -1.17 -2.92 1.59; O 2.41 -1.49 2.20; Si 2.69 -2.02 -1.28"}, "cell 2": {"from_its_crystal_eV": 5.29, "charge_correction_in_that_eV": 3.19, "film's_bonds_changed": {"broken": {"Si–O": 1}, "made": {"Si–O": 1}}, "neighbours_Å": "O 1.97, O 2.19, O 2.20, O 2.24, O 2.25, O 2.36", "guest's_Bader_charge_e": 2.05, "cell's_moment_μB": 0, "lowest_empty_level": {"over_the_film's_valence_edge_eV": 1.94, "share_on_the_guest": 0.38}, "atoms_within_3.6_Å_of_the_guest_xyz": "O 1.29 -0.39 1.44; O 0.78 -1.52 -1.38; O -1.72 0.74 -1.16; O 1.86 0.66 -1.05; O -1.81 -1.30 0.31; O -0.80 2.12 0.66; Si 2.20 -0.79 -1.82; Si -2.85 -0.44 -0.71; Si -1.75 2.37 -0.68; Si 1.03 0.15 2.91; O 0.25 1.55 2.90; Si 2.84 1.78 -0.29; Si -1.75 -2.99 0.34; O 1.90 2.98 0.15; Si -0.48 2.80 2.19"}}}}, "run_times": ["the guest's starting places, by geometry alone, 2 runs: 29 to 32 s each on 4 vCPUs (Intel Xeon).", "relaxations with a learned potential, and not DFT, 16 runs (121 atoms): 5 to 32 s each on one shared H100.", "relaxations at each charge, in r²SCAN at the searches' cutoff, in our DFT code, 2 runs (121 atoms): 1,516 to 3,343 s each on 8 vCPUs (Intel Xeon).", "single points in r²SCAN, then r²SCAN+rVV10, then PBEsol, with the search for lower states, in our DFT code, 10 runs (120 to 121 atoms): 51 to 674 s each on 8 vCPUs (AMD EPYC, AMD EPYC 9755, Intel Xeon).", "single points in HSE06, then DD-PBE0, with the search for lower states, in our DFT code, 2 runs (120 atoms): 13 to 21 s each on one H200.", "single points in HSE06, then DD-PBE0, with the search for lower states, in our DFT code, 8 runs (121 atoms): 14 to 26 s each on one H100.", "relaxations of the film with the guest taken out, in r²SCAN at the searches' cutoff, in our DFT code, 2 runs (120 atoms): 164 to 576 s each on 4 vCPUs (AMD EPYC 9755, Intel Xeon).", "the free atom in r²SCAN, in our DFT code (1 atoms): 252 s on 8 vCPUs (AMD EPYC).", "the free atom in r²SCAN+rVV10, in our DFT code (1 atoms): 210 s on 8 vCPUs (AMD EPYC).", "the free atom in PBEsol, in our DFT code (1 atoms): 164 s on 8 vCPUs (AMD EPYC).", "the free atom in HSE06, in our DFT code (1 atoms): 143 s on 8 vCPUs (AMD EPYC).", "the free atom in DD-PBE0, in our DFT code (1 atoms): 539 s on 8 vCPUs (Intel Xeon).", "the guest's own crystal, relaxed in r²SCAN, in our DFT code (1 atoms): 46 s on 8 vCPUs (AMD EPYC).", "the guest's own crystal, relaxed in r²SCAN+rVV10, in our DFT code (1 atoms): 32 s on 8 vCPUs (AMD EPYC).", "the guest's own crystal, relaxed in PBEsol, in our DFT code (1 atoms): 26 s on 8 vCPUs (AMD EPYC)."]}